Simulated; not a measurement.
{"formula": "TlS2IO8", "space_group": "C2/m", "property": "band gap", "method": {"name": "HSE06, without phonons or spin–orbit coupling, but for the values that name the coupling", "program": "dft", "known_error": "In our tests on 150 semiconductors to which it gave 1 to 4 eV, HSE06 missed the measured gap by 0.3 eV on average, and was up to about 1 eV too narrow in ionic ones."}, "notes": ["HSE06's band edges were sought on its k-mesh, at points where the ground state's bands lie at or near their edges, and where its own levels pointed to a narrower gap. So a place that symmetry doesn't fix is usually taken from those bands, and is only rough.", "The change that spin–orbit coupling makes to the gap is from HSE06 made self-consistent with it.", "In our tests on five halides of Tl or Pb, HSE06's gap with the coupling was 0.4 to 1.0 eV narrower than the measured one.", "Coordinates of k are in the reciprocal axes of the conventional cell."], "structure": {"cell": {"a": 10.813, "b": 5.219, "c": 8.814, "beta": 121.21}, "sites": [["Tl", "2a", 0, 0, 0], ["S", "4i", 0.4065, 0, 0.234], ["I", "2c", 0, 0, 0.5], ["O", "4i", 0.2953, 0, 0.2776], ["O", "4i", 0.3635, 0, 0.0494], ["O", "8j", 0.009, 0.2696, 0.3222]], "relaxed_in": "r²SCAN", "starting_structure": "a calculated one from the Alexandria database"}, "values": {"band_gap_eV": 3.99, "gap_type": "indirect", "valence_top_at": "near k = (0.1, 0.49, −0.5)", "conduction_bottom_at": "zone-boundary point k = (1, 0, 0)", "least_direct_gap_eV": 4.08, "least_direct_gap_at": "near k = (0.11, 0.51, 0.35)", "band_gap_with_spin_orbit_eV": 3.93, "least_direct_gap_with_spin_orbit_eV": 4.02}, "ground_state": {"method": "r²SCAN", "program": "dft", "energy_above_hull_meV_per_atom": 15, "band_gap_eV": 3.07, "band_gap_with_spin_orbit_eV": 3.01, "magnetic_order": "none"}, "run_times": {"this_property": ["HSE06 single point with band energies, 2 runs (12 atoms): 14 s (30 k-points, bands at 7 k-points) and 23 s (24 k-points, bands at 2 k-points) on 16 vCPUs.", "HSE06+SOC single point with band energies (12 atoms, 24 k-points, bands at 2 k-points): 66 s on 16 vCPUs (AMD EPYC).", "Together these used 27 vCPU-minutes."]}}